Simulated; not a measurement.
{"formula": "RbK2Al3F12", "space_group": "R-3m", "property": "orbital make-up of the electronic states", "method": {"name": "r²SCAN, with Löwdin's projections of the states", "program": "our DFT code", "known_error": "In our tests on 61 crystals, our DFT code and VASP agreed within 0.05 eV on a centre and 1 point on a share nine times in ten, but another choice of orbitals often changes a share by 10 to 60% of itself, and typically moves a centre by 0.1 eV, or by 0.3 for an early metal's d and 0.7 for a metal's p."}, "notes": ["Our DFT code projects the states on free atoms' orbitals, made orthogonal by Löwdin's method, and our own script averages over energy, so counts and shares are approximate.", "A shell's centre is the mean energy of the middle 80% of its filled states, over all its element's atoms, and its marks are the means around their 10% and 90% points. Its count includes its share of the bonds, so a formally empty shell has one too.", "What a shell has below the lowest energy that is counted, as in the 2s bands of N, O and F, is left out, so its count can be short.", "Energies are from the valence-band top, and states are counted down to −12 eV, or −17 for Rb 4p and K 3p. A shell may have gaps between its marks, so its centre is a mean and needn't be a level. Weight in a distant band can pull a mark far out, and the centre too.", "The shares of the highest filled and the lowest empty state are means over any states that are degenerate with them. Those within 0.3 eV can differ, since a flatter band nearby can outweigh that state.", "These states are calculated without spin–orbit coupling, which would split Rb 4p.", "The remaining notes are on the crystal's structure and ground state.", "The gap of a halide in r²SCAN is typically 25 to 35% too narrow, by our tests."], "caution": "Some of these results are doubtful; see the notes after them.", "values": {"filled_shells": {"Rb 4p": {"electrons_per_atom": 5.9, "centre_eV": -6.17, "lower_mark_eV": -6.3, "upper_mark_eV": -4.8}, "K 3p": {"electrons_per_atom": 6.0, "centre_eV": -9.7, "lower_mark_eV": -9.7, "upper_mark_eV": -9.6}, "Al 3p": {"electrons_per_atom": 0.5, "centre_eV": -3.5, "lower_mark_eV": -5.2, "upper_mark_eV": -1.3}, "F 2p": {"electrons_per_atom": 5.7, "centre_eV": -1.75, "lower_mark_eV": -4.2, "upper_mark_eV": -0.2}}, "shares_within_0.3_eV_of_the_valence_band_top_percent": {"F 2p": 98, "the rest": 2}, "shares_within_0.3_eV_of_the_conduction_band_bottom_percent": {"F 2p": 1, "Al 3p": 1, "the rest": 98}, "shares_of_the_highest_filled_state_percent": {"F 2p": 97, "the rest": 3}, "shares_of_the_lowest_empty_state_percent": {"the rest": 100}}, "structure": {"cell": {"a": 7.041, "c": 17.874}, "sites": [["Rb", "3a", 0, 0, 0], ["K", "6c", 0, 0, 0.3732], ["Al", "9d", 0.5, 0, 0.5], ["F", "18h", 0.1253, 0.8747, 0.1508], ["F", "18h", 0.1385, 0.8615, 0.7377]], "relaxed_in": "r²SCAN", "starting_structure": "a calculated one from the Alexandria database"}, "ground_state": {"method": "r²SCAN", "program": "our DFT code", "energy_above_hull_meV_per_atom": 32, "magnetic_order": "none"}, "notes_on_the_results": {"notes": ["The highest energy at which Rb 4p holds most of the states is −6.06 eV, and the next band begins 0.25 eV above that. The highest energy at which K 3p holds most of the states is −9.61 eV, and the next band begins 3.30 eV above that.", "The rest of the states lies in shells that aren't named, such as most elements' outer s, or in no orbital, as between the atoms. At the conduction-band bottom it is so large that the named shells are a poor description. Most metals' empty p shells aren't projected on, so their neighbours' counts and shares take in part of that weight."]}, "run_times": {"this_property": ["Our DFT code, r²SCAN single point with density of states (18 atoms, 5×5×5 k-mesh, 10×10×10 k-mesh for the density of states): 25 s on 16 vCPUs (Intel Xeon)."]}}